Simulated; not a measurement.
{"formula": "Li5CrO4", "space_group": "P2/m", "property": "band gap", "method": {"name": "HSE06, without phonons or spin–orbit coupling", "program": "dft", "known_error": "In our tests on 44 magnetic insulators of 3d metals, HSE06 missed the measured gap, mostly an edge of absorption, by 0.7 eV on average, and was usually too wide."}, "notes": ["Whether the gap is direct is judged in the zone of the magnetic cell, which is twice as large as the crystal's primitive cell and folds its bands.", "Excitations within a partly filled d shell can absorb light far below this gap.", "The remaining notes are on the crystal's structure and ground state.", "r²SCAN+U can choose the wrong magnetic order, or give one to a crystal that really has none."], "structure": {"cell": {"a": 5.012, "b": 3.061, "c": 5.273, "beta": 91.38}, "sites": [["Li", "1a", 0, 0, 0], ["Li", "2m", 0.3758, 0, 0.6751], ["Li", "2n", 0.341, 0.5, 0.1511], ["Cr", "1f", 0, 0.5, 0.5], ["O", "2m", 0.2203, 0, 0.3453], ["O", "2n", 0.2442, 0.5, 0.8123]], "relaxed_in": "r²SCAN+U (U = 1 eV on Cr)", "starting_structure": "a calculated one from the Open Quantum Materials Database"}, "values": {"band_gap_eV": 4.88, "gap_type": "direct", "least_direct_gap_eV": 4.88, "sizes_of_the_largest_moments_within_atomic_spheres_μB": {"Cr": 2.48}}, "ground_state": {"method": "r²SCAN+U", "program": "dft", "energy_above_hull_meV_per_atom": 46, "band_gap_eV": 3.34, "magnetic_order": "antiferromagnetic"}, "run_times": {"this_property": ["HSE06 single point with band energies (20 atoms, 36 k-points, bands at 7 k-points, spin-polarised): 24 s on 16 vCPUs (AMD EPYC)."]}}